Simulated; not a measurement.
{"formula": "BiRuSe", "space_group": "P2_1/c", "property": "point defect", "of": {"defect": "Sb on Se's site"}, "method": {"name": "HSE06 supercell at one k-point, with the atoms held where r²SCAN left them after a search in PBEsol, and corrected for its size", "program": "VASP 6.6.1, with our DFT code for the band gap and the permittivities, and pydefect 0.10.1 for the correction"}, "notes": ["Charges from +1 to −1 were calculated, in a supercell of 48 atoms whose images lie 9.7 Å apart. There, at one mean-value k-point, away from Γ, VASP relaxed eight defect structures with PBEsol, and then, with r²SCAN, the best at each charge that the defect held. A relaxation stops, often at its first step in the second functional, once it is predicted to gain under 4 meV more in the first or 8 meV in the second, and that gain is counted. One that runs out of steps may have up to 50 meV left. The size correction (after Kumagai and Oba) uses a static permittivity of 35 to 39 by axis.", "This method can miss carriers that trap themselves on low-spin Co in its oxides, so it may miss one on Ru here, and a shallow level may in truth be deep.", "Only the nearest neighbours are listed, so longer bonds may be left out.", "A shallow level's depth isn't the hybrid's own, since the model takes its mass and permittivity from the study in r²SCAN.", "The remaining notes are on the crystal's structure and ground state.", "Without spin–orbit coupling, the gap in r²SCAN of a compound of Pb, Bi or Po can be far wider than the real one, as it is in PbTe and Bi₂Te₃."], "caution": "Some of these results are doubtful; see the notes after them.", "structure": {"cell": {"a": 6.55, "b": 6.444, "c": 6.568, "beta": 113.34}, "sites": [["Bi", "4e", 0.145, 0.1375, 0.3749], ["Ru", "4e", 0.2966, 0.5123, 0.3024], ["Se", "4e", 0.3524, 0.6356, 0.6761]], "relaxed_in": "r²SCAN", "starting_structure": "a calculated one, made by putting other elements into a structure from the Materials Project or the Crystallography Open Database and relaxing it with the learned potential PET-OMat"}, "values": {"host_band_gap_eV": 0.94, "stable_charges": [0, -1], "transition_levels": [{"charges": "0/-1", "above_valence_band_eV": 0.0, "below_conduction_band_eV": 0.94, "kind": "shallow acceptor"}]}, "ground_state": {"method": "r²SCAN", "program": "our DFT code", "energy_above_hull_meV_per_atom": 0, "magnetic_order": "none"}, "notes_on_the_results": {"notes": ["VASP then ran HSE06 on two of the defect's structures and on the perfect cell, with the atoms held. Those are the states that were stable in r²SCAN or might become so, and the hybrid hasn't tested any other charge. The valence-band top is the perfect cell's highest level, moved by r²SCAN's step from its k-point to the true top, and the gap of 0.9 eV is HSE06's by our DFT code. These values leave out spin–orbit coupling, which narrows the ground state's gap by 0.05 eV.", "As the Fermi level rises through the gap, the defect's charge goes from 0 to −1. (0/−1) is shallow: no deeper state of its hole was found, and a hydrogen-like model with a calculated band mass of 0.63 free-electron masses binds it by under 0.01 eV. No positive state was found to be stable in the gap.", "Counting from the valence-band top, the study from r²SCAN's energies, in the same gap, has (0/−1) shallow, under 0.01 eV from the valence-band top by a hydrogen-like model.", "At a charge of −1, it has 3 Ru at 2.57 Å and 1 Bi at 2.87 Å, where Se had 3 Ru at 2.44 to 2.49 Å and 1 Bi at 2.84 Å.", "In HSE06 some of the charge is in a band at a charge of 0, so that state is left out.", "These further numbers aren't settled. A state at a charge of 0 isn't counted, since some of the charge is in a band. If it is counted, then by HSE06's own states, at 0 and −1, (0/−1) lies 0.14 eV above the valence-band top. The energy of so spread a hole depends on the cell. At its one k-point, the perfect crystal's highest filled level lies 0.19 eV below the valence-band top, and the hole gains up to 0.13 eV by exchange with itself."], "on_the_method": {"known_error": "Only two deep acceptors' levels were checked, which were 0.06 and 0.13 eV deeper than measured."}}, "run_times": {"this_property": ["Our DFT code, r²SCAN single point (12 atoms, 40 k-points): 11 s on 4 vCPUs (AMD EPYC).", "Our DFT code, HSE06 single point with band energies (12 atoms, 64 k-points, bands at 6 k-points): 3.3 min on 16 vCPUs (AMD EPYC).", "Our DFT code, HSE06 single point (12 atoms, 64 k-points): 2.4 min on 16 vCPUs (AMD EPYC).", "Our DFT code, r²SCAN single point with band energies (12 atoms, 80 k-points, bands at 4 k-points): 16 s on 4 vCPUs (AMD EPYC).", "Our DFT code, r²SCAN DFPT Γ-point phonons, permittivity and Born charges with their ground state (12 atoms, 150 k-points, further k-points of its own for the field's response): 4.4 min on 16 vCPUs (AMD EPYC).", "pydefect, finite-size charge corrections, 8 runs: 2 to 3 s each on 4 vCPUs (AMD EPYC), summing to 18 s.", "Its runs, timed or not, include those on the perfect crystal, and the semilocal search for the defect's structures."]}}